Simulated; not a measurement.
{"formula": "ErMoO4Br", "space_group": "P-1", "property": "large polarons", "method": {"name": "r²SCAN, by Fröhlich's model and Feynman's solution of it, from the band masses, the Born charges and the vibrations at Γ", "program": "our DFT code", "known_error": "In our tests on six simple semiconductors and halides, the electrons' coupling lay within 20% of the value that follows from measurements in five (listed by Devreese, arXiv:cond-mat/0004497) and was half of it in CuCl (whose measured phonon we took from memory), and holes, edges of d or f bands and compounds of Pb, Bi or Po weren't tested; none of those tests used our PAW files with 4f in the core."}, "notes": ["Spin–orbit coupling is left out. Where an edge is made of the levels of Br, other than s levels, it can change that carrier's mass severalfold, and the other values change with the mass.", "With 4f held in the core, the band edges are those of the other electrons, and the real crystal may have a 4f level between them.", "Masses are in electron masses, at the polar phonons' energy from each band edge, and α is the Fröhlich coupling. The model leaves out short-range forces, which can trap a carrier whatever its α.", "Here k is in the reciprocal vectors of the cell that is given.", "The remaining notes are on the crystal's structure and ground state.", "Er is calculated as trivalent, with its 4f electrons held in the core, so their moment and levels are left out. Its PAW file is pslibrary's, regenerated with an added f projector that was set by agreement with VASP.", "The gap in r²SCAN is usually too narrow, but the 4f levels that are left out, above all Pr's and Tb's, can really lie inside a wide gap, and make the real one narrower still."], "caution": "The crystal's structure or ground state is in some doubt; see the notes after the results.", "values": {"electron_frohlich_coupling": 4.25, "electron_polaron_binding_meV": 192, "electron_polaron_mass_m_e": 5.3, "hole_frohlich_coupling": 7.19, "hole_polaron_binding_meV": null, "hole_polaron_mass_m_e": null, "mean_longitudinal_polar_phonon_meV": 42}, "structure": {"cell": {"a": 6.906, "b": 7.174, "c": 10.743, "alpha": 102.63, "beta": 107.96, "gamma": 95.22}, "sites": [["Er", "2i", 0.1217, 0.3353, 0.2341], ["Er", "2i", 0.1668, 0.0998, 0.7314], ["Mo", "2i", 0.2251, 0.817, 0.1335], ["Mo", "2i", 0.2713, 0.5849, 0.6264], ["O", "2i", 0.0898, 0.0095, 0.1841], ["O", "2i", 0.1483, 0.6289, 0.1988], ["O", "2i", 0.1562, 0.7781, 0.703], ["O", "2i", 0.1544, 0.7364, 0.9576], ["O", "2i", 0.1668, 0.5033, 0.4483], ["O", "2i", 0.2288, 0.393, 0.697], ["O", "2i", 0.463, 0.3458, 0.3318], ["O", "2i", 0.5071, 0.1088, 0.796], ["Br", "2i", 0.2363, -0.0072, 0.478], ["Br", "2i", 0.314, 0.2801, 0.0169]], "relaxed_in": "r²SCAN", "starting_structure": "a calculated one from the Materials Project"}, "ground_state": {"method": "r²SCAN", "program": "our DFT code", "energy_above_hull_meV_per_atom": 0, "magnetic_order_without_4f_moments": "none"}, "notes_on_the_results": {"notes": ["ε∞ is 3.78 and ε₀ is 9.94, and 1/ε∞ − 1/ε₀, as a mean over directions, is 0.164. The longitudinal polar modes that screen most lie between 19 and 120 meV. One mean stands for them only roughly.", "Electrons, at the zone-boundary point k = (0.5, 0, −0.5): the conductivity mass is 1.9, and α uses ⟨√m⟩² = 1.8. Summed over the polar modes, α is 4.25, and with a mean phonon of 43 meV the length √(ħ/2mω) is 7.1 Å. The polaron is bound by 192 meV, and its mass is 5.3.", "Holes, at the zone-boundary point k = (0, 0.5, −0.5): the conductivity mass is 1.1, and α uses ⟨√m⟩² = 5.0. Summed over the polar modes, α is 7.19, and with a mean phonon of 42 meV the length √(ħ/2mω) is 4.3 Å. The polaron is bound by 353 meV, and its mass is 220. With the band's anisotropy, the coupling adds to the polaron's mass, to first order, as α = 15.55 would in a round band. By direction and band, the masses run from about 0.38 to 340 or more, so one mass stands for them only roughly. The polaron's binding and mass count as no value, since so strongly coupled a carrier may well trap itself and hop, which a large polaron's model doesn't describe. Many carriers would lie further from the edge than the band was followed, so the conductivity mass and the polaron's mass are rough.", "Each band within 0.12 eV of an edge is calculated out to 0.4 Å⁻¹ from it, and interpolated smoothly between the calculated directions. The conductivity mass is from the carriers' mean squared speed in those bands, by Boltzmann's weights. Their kT is set to two fifths of the phonons' energy, so that a parabolic band's current would be carried at that energy.", "For the coupling and the range of masses, a band is taken as a parabola in each direction, which understates α and the polaron's mass where it flattens further out. Where it doesn't reach the phonons' energy, the parabola is fitted where it comes nearest to that, and is rough. In the coupling, a split-off band counts by its Boltzmann factor at 300 K, or is left out if it's over 0.04 eV away and flat in some direction. A polaron's mass is the conductivity mass times the factor that Feynman's whole solution gives for the ellipsoid that best fits its band.", "The remaining notes are on the crystal's structure and ground state.", "Learned potentials relaxed some other structures of this formula and put them higher, and DFT didn't calculate them, so one may still be lower."]}, "run_times": {"this_property": ["Our DFT code, r²SCAN DFPT Γ-point phonons, permittivity and Born charges with their ground state (28 atoms, 40 k-points, 96-point k-mesh for the field's response in a reduced basis): 81 min on 16 vCPUs (Intel Xeon).", "Our DFT code, r²SCAN single point with band energies, 2 runs (28 atoms, 24 k-points, bands at 189 k-points): 60 to 69 s each on 16 vCPUs (Intel Xeon).", "Our DFT code, r²SCAN single point with band energies (28 atoms, 24 k-points, bands at 190 k-points): 72 s on 16 vCPUs (Intel Xeon).", "Together these used 23 vCPU-hours."]}}